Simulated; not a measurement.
{"material": "amorphous SiO₂/largely crystalline HfO₂ with an oxide layer of 50% La and 50% Nb", "family": "dipole layers between amorphous silica and largely crystalline hafnia", "design": {"dopant": "La", "codopant": "Nb", "share": 50}, "added_cations_1e14_per_cm2": {"La": 3.63, "Nb": 3.63}, "method": "Learned potentials made this structure. NEP89 quenched the two films, and PET-MAD relaxed them, and then, with every mass set to 25 u, melted the middle of the stack at 5000 K, held it at 3200 K for 4.5 ps, cooled it to 1400 K in 9 ps and then to 100 K, and relaxed it. r²SCAN at 500 eV (PAW, Γ point, dipole correction) then relaxed it for up to 12 steps, towards 0.12 eV/Å. Atoms tagged 0 stayed where the potentials put them, and those tagged 2 moved as one body. The undoped stacks' and crystalline oxides' values were calculated beforehand in the DFT code, with the same PAW files. A threshold shift is the vacuum step of a blank, which is the same stack with a layer of HfO₂, less this stack's.", "check_against_measurements": "This method missed its check: for six elements, differences between mean shifts were 0.32 V off, where 0.25 was allowed and predicting no change gives 0.44. That supports a large change's direction, and not its size. The other quantities are unchecked. No measured shift was compared for Nb.", "limits": "There is no silicon channel, gate metal or fixed charge, and the layer was put at the interface by hand. The potentials have no explicit long-range electrostatics. PET-MAD's energies favour large dipoles more than r²SCAN's do, so it probably exaggerates differences between layers. The slab's free faces can set its gap. The melt's height is fixed by an assumed volume for each oxide, which the added thickness mostly repeats.", "note": "This is one small glass. Its step scatters from glass to glass by 0.6 to 1.2 V, depending on the layer, so only the mean of many is a prediction. A state's shares are as the DFT code divides it among the atoms, and another division would give other shares.", "zero_of_the_shifts": "The blank only adds HfO₂ to HfO₂, which should shift nothing, yet its vacuum step lies 0.26 ± 0.05 V from that of the stack with no layer, for an unknown cause. So the zero of these shifts is unsure by about that much, and those from the blank were mostly more negative than the measured ones.", "threshold_shift_of_all_cells_V": {"mean": -0.347, "standard_error": 0.067, "cells": 127, "mean_from_the_stack_with_no_layer": -0.077}, "r2SCAN": {"vacuum_step_hafnia_less_silica_eV": -1.689, "slab_gap_eV": 4.201, "highest_filled_state_shares": {"O": 0.93, "Si": 0.0, "Hf": 0.03, "Nb": 0.02, "La": 0.02}, "lowest_empty_state_shares": {"O": 0.39, "Si": 0.0, "Hf": 0.61, "Nb": 0.0, "La": 0.0}, "threshold_shift_V": 0.713, "largest_force_left_eV_per_angstrom": 0.517, "dopants": {"La": {"effective_coordination_number": 5.85, "oxygen_bond_angstrom": 2.456, "share_of_its_oxygens_on_Si": 0.1, "share_of_its_oxygens_on_Hf": 0.55}, "Nb": {"effective_coordination_number": 3.97, "oxygen_bond_angstrom": 1.875, "share_of_its_oxygens_on_Si": 0.19, "share_of_its_oxygens_on_Hf": 0.31}}, "Si_O_Si_bridges": 46, "oxygens_on_one_Si": 4, "O_O_bonds": 0}, "structure_from_the_learned_potentials": {"cell_angstrom": [10.5, 10.5, 30.0], "elements": "O O O O O O Si O Si Si Si O O O O O Si Si Si O O O O O O Si Si Si O O O Si O O O O Si O O O O Si O O O O Si Si O O Si Si O O Si O O O O O Si Si Si Si O O O Si O O O Si O O Hf O O Hf O Hf O O O Hf O Hf O O O O Hf O Hf Hf Hf Hf O O O O O O Hf O O O Hf O Hf O O O O Hf O O Hf Hf O O O Hf O O Hf O Hf O O O Hf Hf O O O Hf Hf O O O O Hf O O O Nb O O O La O O La O O Nb O O O O O La O Nb O Nb O La", "tags": "101110011011010001010010011000100001011110010000100011110011111001010101211122122221221112212111211211222111121122221212211221122111221221112221111111111111111111111111", "positions_angstrom": [[7.743, 2.64, 9.885], [5.072, 6.774, 6.615], [5.758, 5.964, 9.99], [7.945, 4.458, 11.79], [9.617, 6.287, 12.444], [7.881, 7.636, 6.278], [1.552, 8.604, 6.62], [5.879, 8.439, 11.036], [4.2, 5.581, 9.918], [4.148, 9.952, 6.453], [8.403, 0.206, 11.834], [3.466, 6.82, 10.684], [2.979, 3.093, 6.522], [3.506, 2.329, 12.524], [3.766, 5.393, 8.345], [9.77, 1.144, 8.71], [4.413, 2.364, 6.754], [5.806, 9.27, 12.446], [8.202, 1.289, 9.113], [3.955, 4.247, 10.796], [1.189, 4.68, 8.104], [5.832, 3.13, 6.446], [1.676, 5.966, 12.457], [2.469, 7.542, 7.485], [9.342, 5.638, 5.557], [0.387, 6.275, 13.432], [3.45, 0.809, 12.016], [9.357, 4.074, 6.003], [6.7, 7.83, 8.469], [0.802, 9.751, 7.484], [1.081, 6.703, 9.901], [0.252, 5.694, 8.965], [4.373, 0.968, 5.905], [9.897, 6.681, 7.965], [2.63, 5.498, 6.022], [8.025, 6.93, 10.591], [3.447, 0.871, 8.907], [1.932, 0.307, 12.383], [0.703, 9.909, 10.067], [5.938, 2.86, 11.86], [7.847, 8.288, 16.332], [7.42, 2.819, 6.726], [1.883, 1.278, 8.724], [4.562, 4.559, 13.437], [0.444, 3.66, 5.916], [4.423, 2.023, 8.342], [1.805, 4.212, 6.647], [0.62, 0.262, 8.723], [8.339, 1.786, 12.226], [3.784, 10.035, 8.045], [9.432, 7.019, 6.424], [6.34, 7.835, 6.892], [4.669, 10.425, 12.566], [9.755, 4.977, 10.026], [6.578, 7.359, 10.022], [0.398, 4.949, 14.415], [8.34, 2.939, 5.317], [7.462, 1.465, 7.659], [1.548, 8.382, 11.877], [3.704, 0.645, 10.444], [4.505, 3.557, 12.172], [8.837, 5.66, 11.188], [1.955, 6.963, 11.218], [3.541, 6.37, 7.07], [8.438, 3.956, 7.402], [8.011, 0.088, 10.222], [2.795, 9.296, 5.748], [7.491, 2.955, 11.456], [5.598, 9.187, 6.328], [9.878, 10.116, 12.254], [0.24, 7.899, 5.881], [0.864, 9.817, 11.65], [7.778, 3.012, 22.664], [3.483, 3.262, 18.823], [2.484, 6.442, 20.483], [2.944, 7.67, 15.523], [7.778, 10.013, 22.665], [3.94, 1.258, 23.162], [2.894, 4.856, 15.952], [1.274, 6.507, 24.257], [7.822, 1.26, 24.622], [10.306, 6.509, 22.863], [10.306, 3.009, 22.865], [7.659, 3.121, 20.454], [2.569, 4.758, 24.633], [1.275, 3.007, 24.257], [0.721, 2.663, 19.627], [6.462, 8.196, 20.831], [8.505, 1.248, 20.873], [7.822, 4.759, 24.62], [6.529, 3.006, 24.251], [0.666, 10.302, 19.811], [9.192, 4.758, 23.149], [2.454, 3.082, 20.552], [4.986, 4.59, 19.169], [7.749, 9.831, 20.573], [0.128, 1.257, 24.677], [3.775, 4.704, 21.007], [5.638, 4.922, 17.291], [5.382, 1.256, 24.683], [8.843, 3.192, 18.838], [1.336, 0.94, 17.393], [1.275, 10.006, 24.257], [0.128, 4.758, 24.679], [2.528, 6.511, 22.676], [0.968, 1.86, 14.898], [10.432, 8.207, 19.21], [9.234, 6.474, 19.098], [7.475, 9.992, 17.336], [10.304, 10.007, 22.866], [8.906, 9.668, 18.887], [3.304, 1.257, 20.99], [5.053, 10.007, 22.87], [6.529, 6.506, 24.25], [2.569, 1.261, 24.634], [5.382, 8.256, 24.682], [5.063, 8.331, 19.293], [9.192, 1.258, 23.15], [0.243, 4.115, 17.176], [2.527, 3.012, 22.674], [7.779, 6.511, 22.664], [7.719, 6.55, 20.49], [4.02, 6.51, 19.098], [2.57, 8.26, 24.631], [3.941, 8.257, 23.16], [8.997, 4.721, 20.972], [10.319, 1.154, 18.589], [5.382, 4.757, 24.682], [7.821, 8.259, 24.619], [6.199, 0.812, 16.667], [2.476, 9.9, 20.553], [10.36, 4.656, 19.274], [0.128, 8.256, 24.679], [5.053, 3.007, 22.87], [6.68, 6.983, 18.676], [6.529, 10.006, 24.252], [9.192, 8.257, 23.149], [1.327, 8.099, 20.659], [6.159, 2.803, 19.145], [9.036, 8.252, 21.015], [5.053, 6.506, 22.868], [3.94, 4.757, 23.161], [2.527, 10.013, 22.675], [6.492, 4.924, 20.518], [8.147, 5.41, 16.441], [4.461, 8.597, 15.438], [3.541, 10.239, 15.573], [8.849, 2.979, 15.08], [7.288, 9.898, 12.655], [7.32, 2.939, 16.841], [8.889, 0.949, 17.094], [0.525, 8.58, 17.335], [4.029, 1.24, 17.439], [4.994, 2.969, 15.787], [5.337, 8.579, 17.118], [4.569, 4.708, 15.393], [5.429, 8.429, 13.768], [0.438, 7.527, 14.427], [5.54, 6.493, 15.396], [6.375, 10.066, 19.106], [1.253, 4.806, 20.766], [1.142, 6.422, 16.44], [3.605, 9.783, 18.909], [6.931, 6.663, 16.75], [1.198, 6.325, 18.806], [0.062, 3.339, 15.405], [3.792, 8.271, 21.019], [1.097, 10.027, 15.557]]}, "structure_after_r2SCAN": {"cell_angstrom": [10.5, 10.5, 30.0], "elements": "O O O O O O Si O Si Si Si O O O O O Si Si Si O O O O O O Si Si Si O O O Si O O O O Si O O O O Si O O O O Si Si O O Si Si O O Si O O O O O Si Si Si Si O O O Si O O O Si O O Hf O O Hf O Hf O O O Hf O Hf O O O O Hf O Hf Hf Hf Hf O O O O O O Hf O O O Hf O Hf O O O O Hf O O Hf Hf O O O Hf O O Hf O Hf O O O Hf Hf O O O Hf Hf O O O O Hf O O O Nb O O O La O O La O O Nb O O O O O La O Nb O Nb O La", "tags": "101110011011010001010010011000100001011110010000100011110011111001010101211122122221221112212111211211222111121122221212211221122111221221112221111111111111111111111111", "positions_angstrom": [[7.805, 2.647, 9.87], [5.072, 6.774, 6.615], [5.79, 5.899, 9.958], [7.914, 4.384, 11.801], [9.696, 6.025, 12.545], [7.881, 7.636, 6.278], [1.552, 8.604, 6.62], [5.908, 8.377, 10.983], [4.228, 5.518, 9.91], [4.148, 9.952, 6.453], [8.369, 0.135, 11.809], [3.484, 6.735, 10.707], [2.979, 3.093, 6.522], [3.529, 2.157, 12.453], [3.766, 5.393, 8.345], [9.77, 1.144, 8.71], [4.413, 2.364, 6.754], [5.812, 9.107, 12.437], [8.202, 1.289, 9.113], [3.985, 4.116, 10.679], [1.189, 4.68, 8.104], [5.832, 3.13, 6.446], [1.73, 5.705, 12.333], [2.469, 7.542, 7.485], [9.342, 5.638, 5.557], [0.53, 5.783, 13.446], [3.45, 0.623, 11.983], [9.357, 4.074, 6.003], [6.7, 7.83, 8.469], [0.802, 9.751, 7.484], [1.099, 6.698, 9.876], [0.252, 5.694, 8.965], [4.373, 0.968, 5.905], [9.897, 6.681, 7.965], [2.63, 5.498, 6.022], [8.056, 6.859, 10.656], [3.447, 0.871, 8.907], [1.908, 0.184, 12.259], [0.698, 9.827, 10.02], [5.942, 2.684, 11.738], [8.176, 7.362, 16.279], [7.42, 2.819, 6.726], [1.883, 1.278, 8.724], [4.573, 4.404, 13.276], [0.444, 3.66, 5.916], [4.423, 2.023, 8.342], [1.805, 4.212, 6.647], [0.62, 0.262, 8.723], [8.358, 1.716, 12.206], [3.784, 10.035, 8.045], [9.432, 7.019, 6.424], [6.34, 7.835, 6.892], [4.559, 10.13, 12.611], [9.773, 4.952, 10.029], [6.624, 7.285, 10.009], [0.628, 4.359, 14.285], [8.34, 2.939, 5.317], [7.462, 1.465, 7.659], [1.469, 8.232, 11.92], [3.777, 0.534, 10.415], [4.511, 3.384, 12.042], [8.862, 5.566, 11.237], [1.957, 6.848, 11.219], [3.541, 6.37, 7.07], [8.438, 3.956, 7.402], [7.98, 0.07, 10.196], [2.795, 9.296, 5.748], [7.5, 2.881, 11.439], [5.598, 9.187, 6.328], [9.828, 9.976, 12.192], [0.24, 7.899, 5.881], [0.824, 9.681, 11.599], [8.01, 1.953, 22.529], [3.717, 2.219, 18.692], [2.727, 5.422, 20.36], [3.535, 6.356, 15.254], [8.009, 8.954, 22.53], [4.171, 0.2, 23.026], [3.189, 3.725, 15.841], [1.506, 5.449, 24.121], [8.053, 0.202, 24.486], [10.538, 5.451, 22.728], [10.537, 1.95, 22.73], [7.901, 2.106, 20.261], [2.8, 3.699, 24.498], [1.506, 1.949, 24.122], [0.92, 1.657, 19.561], [6.678, 7.166, 20.718], [8.752, 0.222, 20.688], [8.053, 3.701, 24.484], [6.76, 1.948, 24.116], [0.828, 9.273, 19.77], [9.423, 3.7, 23.014], [2.679, 2.052, 20.418], [5.225, 3.562, 18.982], [7.944, 8.799, 20.446], [0.36, 0.199, 24.542], [4.024, 3.661, 20.86], [5.87, 4.002, 17.114], [5.614, 0.198, 24.547], [9.096, 2.181, 18.658], [1.454, -0.014, 17.421], [1.506, 8.948, 24.122], [0.359, 3.7, 24.544], [2.76, 5.453, 22.54], [1.547, 1.151, 14.927], [10.661, 7.203, 19.122], [9.452, 5.458, 18.965], [7.638, 9.048, 17.232], [10.536, 8.949, 22.731], [9.067, 8.631, 18.767], [3.538, 0.203, 20.815], [5.284, 8.949, 22.734], [6.76, 5.448, 24.115], [2.801, 0.202, 24.499], [5.613, 7.198, 24.547], [5.294, 7.283, 19.187], [9.423, 0.2, 23.014], [0.615, 3.298, 17.076], [2.758, 1.954, 22.539], [8.011, 5.453, 22.529], [7.957, 5.514, 20.358], [4.246, 5.488, 18.944], [2.801, 7.202, 24.496], [4.173, 7.199, 23.025], [9.224, 3.68, 20.832], [10.423, 0.163, 18.585], [5.613, 3.699, 24.547], [8.052, 7.201, 24.484], [6.373, -0.088, 16.511], [2.648, 8.847, 20.451], [10.621, 3.665, 19.121], [0.359, 7.198, 24.544], [5.284, 1.949, 22.734], [6.91, 5.985, 18.57], [6.76, 8.948, 24.116], [9.424, 7.199, 23.014], [1.543, 7.062, 20.592], [6.402, 1.792, 18.929], [9.247, 7.22, 20.892], [5.285, 5.448, 22.733], [4.171, 3.699, 23.026], [2.758, 8.955, 22.54], [6.727, 3.889, 20.336], [8.47, 4.426, 16.34], [4.744, 7.688, 15.331], [3.583, 9.118, 15.671], [9.422, 2.017, 15.023], [7.233, 9.866, 12.648], [7.604, 2.022, 16.508], [9.097, -0.08, 16.971], [0.84, 7.646, 17.319], [4.337, 0.09, 17.599], [5.713, 2.461, 15.008], [5.633, 7.697, 17.03], [4.861, 4.03, 15.176], [5.613, 8.064, 13.658], [0.728, 6.935, 14.548], [6.042, 5.736, 15.214], [6.524, 9.129, 19.024], [1.506, 3.79, 20.625], [1.621, 5.576, 16.386], [3.765, 8.667, 18.806], [7.301, 5.717, 16.655], [1.425, 5.372, 18.726], [0.579, 2.621, 15.27], [4.02, 7.218, 20.901], [1.112, 9.275, 15.551]]}, "run_times": ["melt and quench of 2 cells with the learned potential PET-MAD, 64 runs (168 atoms): 2,417 to 5,120 s each on 4 vCPUs (AMD EPYC, Intel Xeon).", "r²SCAN relaxation, 127 runs (168 atoms): 125 to 1,059 s each on 16 vCPUs (AMD EPYC, Intel Xeon).", "HSE06 single point, 4 runs (168 atoms): 414 to 1,059 s each on 16 vCPUs (AMD EPYC, Intel Xeon)."]}